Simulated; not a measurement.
{"formula": "Zn2SnO4", "space_group": "P4_122", "property": "point defect", "of": {"defect": "O vacancy", "site": ["O", "8d", 0.0102, 0.2554, 0.7561]}, "method": {"name": "r²SCAN supercell at one k-point, searched from several starting structures in PBEsol, corrected for its size, and set against HSE06's band edges, with the energies of the states that are stable or nearly so from a larger supercell of 280 atoms", "program": "VASP 6.6.1, with our DFT code for the band edges and the permittivity, and pydefect 0.10.1 for the correction", "known_error": "Seven anion vacancies' levels were 0.6 eV from measured ones on average; formation energies were 0.5 eV off for Schottky and Frenkel pairs, nearly all in halides, and a like calculation of neutral oxygen vacancies was 0.8 eV off; those tests had no larger supercell."}, "notes": ["The remaining notes are on the crystal's structure and ground state.", "The gap of an oxide of Zn, Cd, In or tetravalent Sn in r²SCAN is often half the real one."], "caution": "Some of these results are doubtful; see the notes after them.", "structure": {"cell": {"a": 6.133, "c": 8.615}, "sites": [["Zn", "4a", 0, 0.2249, 0], ["Zn", "4c", 0.2538, 0.2538, 0.375], ["Sn", "4b", 0.5, 0.234, 0], ["O", "8d", 0.0102, 0.2554, 0.7561], ["O", "8d", 0.2574, 0.4776, 0.9901]], "relaxed_in": "r²SCAN", "starting_structure": "a calculated one from the Alexandria database"}, "values": {"host_band_gap_eV": 3.26, "stable_charges": [2, 1, 0], "further_charges_may_be_stable": true, "transition_levels": [{"charges": "+2/+1", "above_valence_band_eV": 2.26, "below_conduction_band_eV": 1.0}, {"charges": "+1/0", "above_valence_band_eV": 2.32, "below_conduction_band_eV": 0.94}], "formation_energy_with_fermi_level_at_valence_band_top_eV": {"+2": -3.17, "+1": -0.91, "0": 1.41}, "formation_energy_with_fermi_level_in_mid_gap_eV": 0.09, "growth_for_these_energies": {"favours_the_defect": "most", "chemical_potentials_from_elements_at_0_K_eV": {"O": -2.8}, "in_equilibrium_with": ["the phases into which the crystal would decompose, in its place", "elemental Sn", "solid ZnO from the Materials Project"]}, "opposite_growth": {"chemical_potentials_from_elements_at_0_K_eV": {"O": -1.1}, "in_equilibrium_with": ["the phases into which the crystal would decompose, in its place", "O₂ gas at 1000 K and 1 bar"], "adds_to_formation_energy_eV": 1.7}, "unpaired_electrons": {"+2": 0, "+1": 1, "0": 0}, "capture_of_a_carrier": {"charge_before": 1, "captures": "hole", "zero_phonon_line_eV": 2.26, "relaxation_energy_eV": 1.11, "mean_phonon_energy_meV": 42, "huang_rhys_factor": 26.4, "classical_barrier_to_nonradiative_capture_eV": 0.29, "emission_peak_if_radiative_eV": 1.14, "emission_width_at_300_K_eV": 0.62}}, "ground_state": {"method": "r²SCAN", "program": "our DFT code", "energy_above_hull_meV_per_atom": 8, "magnetic_order": "none"}, "notes_on_the_results": {"notes": ["Charges from +2 to 0 were calculated, in a supercell of 112 atoms whose images lie 12.2 Å apart. There, at one mean-value k-point, away from Γ, VASP relaxed 13 defect structures with PBEsol, and then, with r²SCAN, the best at each charge that the defect held. A relaxation stops, often at its first step in the second functional, once it is predicted to gain under 4 meV more in the first or 8 meV in the second, and that gain is counted. One that runs out of steps may have up to 50 meV left. The size correction (after Kumagai and Oba) uses a static permittivity of 11.0. Each of two sites of O had its own search through the charges. The numbers here are for the site O1, on which the defect costs least in r²SCAN, to within 0.1 eV, in mid-gap.", "Aligned by the mean electrostatic potential, HSE06's valence-band top lies 0.96 eV below r²SCAN's, and its conduction-band bottom 0.29 eV above r²SCAN's, whose gap is 2.01 eV with the supercell's settings. These values leave out spin–orbit coupling, which hardly changes the ground state's gap. Unless it is said below, a deep level stays put while those edges move, so its depth changes by that edge's shift.", "With r²SCAN, VASP also relaxed the states that are stable or nearly so in a larger supercell, of 280 atoms whose images lie 16.2 Å apart, and corrected them likewise. That changed their energies by −0.03 eV at +2, 0.00 eV at +1 and +0.04 eV at 0. The results include those changes, while the structures, the relaxation that follows a capture and any other state's energy are the first cell's. Counting from the valence-band top, the first cell alone gave (+2/+1) at 2.22 eV; (+1/0) at 2.28 eV.", "At a charge of +2, its 3 nearest Zn (at first 1.97 to 2.11 Å away) move by 0.2 to 0.7 Å outwards, and its nearest Sn (at first 2.03 Å away) moves about 0.2 Å outwards. At a charge of +1, with one unpaired electron and 40% of the atoms' spin on one Sn and one O, its 3 nearest Zn (at first 1.97 to 2.11 Å away) move by 0.2 to 0.5 Å outwards, and its nearest Sn (at first 2.03 Å away) moves about 0.1 Å inwards. At a charge of 0, its 3 nearest Zn (at first 1.97 to 2.11 Å away) move about 0.1 Å outwards, and its nearest Sn (at first 2.03 Å away) moves about 0.35 Å inwards.", "These energies put the crystal 8 meV per atom above its competing phases of other formulas, which is within the functional's error, so it is taken as level with them, which narrows the chemical potentials' range or fixes them.", "At a charge of +1 the defect can capture a hole from the valence-band top, which frees 2.26 eV. The atoms then move, by 4.3 amu^½ Å in mass-weighted distance, and give 1.11 eV to phonons, so the emission peaks at 1.14 eV. Of that relaxation, 0.28 eV is the correction for the cell's size, mostly for the ions' polarisation beyond it. The motion and its forces are only those within the cell. By the forces that set off that motion, the phonons' mean energy is 42 meV, and so the Huang–Rhys factor is 26. That makes the band 0.51 eV wide at half its height in the cold, and 0.62 eV at 300 K. The two states' parabolas cross 0.29 eV up, which is the classical barrier to capture without light. Any error in HSE06's gap passes into these energies. Stiff modes rule the phonons' mean energy, so the Huang–Rhys factor is a lower bound. The hole is taken from its band's edge, though by this method it first traps itself in this crystal, by 0.42 eV, which would lower the zero-phonon line by as much. In our tests in GaN, this method's emission peaks were 0.15 to 0.9 eV too low.", "No run was made at a negative charge, since the search stops where PBEsol shows no level of the defect's own for more electrons, so such a state isn't ruled out.", "The levels on the other site are only for information, and are from r²SCAN's energies in the first supercell, counted from HSE06's valence-band top. On O2 it costs 0.43 eV more in mid-gap, and has (+2/+1) at 2.13 eV; (+1/0) at 2.31 eV.", "O₂ is taken as no richer than at 1000 K and 1 bar, and all else is at 0 K. With the Fermi level less than 1.59 eV above the valence-band top its energy is below zero, so it would form until it had pushed the Fermi level back.", "The charge +1 is stable by only 0.03 eV, which is within this method's error, so it may not be stable at all. An element's sites are numbered in the order in which the structure lists them. HSE06 often makes so wide a gap too narrow, by a few tenths of an eV or, in the widest, by over 2 eV, so levels may lie further from one edge or both than is given, and one just inside the true gap may be missed. The edges' error also passes into the formation energies of charged states, and of those with a shallow or localised carrier."]}, "run_times": {"this_property": ["Our DFT code, HSE06 single point with band energies (28 atoms, 32 k-points, bands at 2 k-points): 2.3 min on 16 vCPUs (AMD EPYC).", "Our DFT code, r²SCAN single point with band energies (28 atoms, 64 k-points, bands at 4 k-points): 20 s on 4 vCPUs (AMD EPYC).", "Our DFT code, r²SCAN DFPT Γ-point phonons, permittivity and Born charges with their ground state (28 atoms, 54 k-points, further k-points of its own for the field's response): 2.7 min on 16 vCPUs (AMD EPYC).", "pydefect, finite-size charge corrections, 16 runs: 2 to 4 s each on 4 vCPUs, summing to 38 s.", "Its runs, timed or not, include those on the perfect crystal, and any on an element, but not those behind its hull of competing phases."]}}